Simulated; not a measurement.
{"formula": "CsRbPbBr4", "space_group": "I4mm", "property": "band gap", "method": {"name": "HSE06, without phonons or spin–orbit coupling, but for the values that name the coupling", "program": "dft", "known_error": "In our tests on ten halides of Tl or Pb, HSE06 without spin–orbit coupling missed the measured gap by 0.3 eV on average, either way."}, "notes": ["The change that spin–orbit coupling makes to the gap is from HSE06 made self-consistent with it.", "If this is a halide perovskite, its gap with the coupling is far too narrow: in our tests by 0.5 eV with germanium, and in static cubic cells by 1.1 to 2.1 with tin and 1.5 with lead.", "Coordinates of k are in the reciprocal axes of the conventional cell."], "structure": {"cell": {"a": 5.829, "c": 17.626}, "sites": [["Cs", "2a", 0, 0, 0], ["Rb", "2a", 0, 0, 0.2745], ["Pb", "2a", 0, 0, 0.6364], ["Br", "2a", 0, 0, 0.4653], ["Br", "2a", 0, 0, 0.8038], ["Br", "4b", 0, 0.5, 0.143]], "relaxed_in": "r²SCAN+rVV10", "starting_structure": "a calculated one from the Alexandria database"}, "values": {"band_gap_eV": 2.78, "gap_type": "direct", "valence_top_at": "zone-boundary point k = (0.5, 0.5, 0)", "conduction_bottom_at": "zone-boundary point k = (0.5, 0.5, 0)", "least_direct_gap_eV": 2.78, "band_gap_with_spin_orbit_eV": 1.9, "least_direct_gap_with_spin_orbit_eV": 1.9}, "ground_state": {"method": "r²SCAN+rVV10", "program": "dft", "energy_above_hull_meV_per_atom": 61, "band_gap_eV": 2.48, "band_gap_with_spin_orbit_eV": 1.6, "magnetic_order": "none"}, "run_times": {"this_property": ["HSE06 single point with band energies (7 atoms, 32 k-points, bands at 1 k-point): 12 s on 16 vCPUs (Intel Xeon).", "HSE06 single point (7 atoms, 16 k-points): 6 s on 16 vCPUs (Intel Xeon).", "HSE06+SOC single point (7 atoms, 16 k-points): 1.8 min on 16 vCPUs (Intel Xeon).", "Together these used 33 vCPU-minutes."]}}